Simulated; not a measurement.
{"formula": "La5Sn2Te2", "space_group": "Cmce", "property": "magnetic ground state among collinear orders", "method": {"name": "r²SCAN+rVV10", "program": "dft", "known_error": "On metals with no moment on V to Ni or in an f shell in our tests, it told rightly whether a magnet has a net moment or is an antiferromagnet in 4 of 7, gave moments to 7 of 18 that have no magnetic order, and made weak magnets' moments several times too large. Its competing phases and elements may have used any of our builds. Put on one zero, their energies agreed within 0.13 meV per atom in nine of ten, but about one magnetic run in fifty ended in another state."}, "notes": ["The moments are spins alone, and a site's is that within a sphere whose radius is about 0.4 of its atom's shortest bond.", "A label such as La1 counts that element's sites, in the structure's order.", "The values with spin–orbit coupling rest on a further run, with no atom moved and the spins started along c. All the others leave it out."], "caution": "Some of these results are doubtful; see the notes after them.", "structure": {"cell": {"a": 16.215, "b": 8.508, "c": 8.534}, "sites": [["La", "4a", 0, 0, 0], ["La", "16g", 0.1344, 0.1714, 0.3315], ["Sn", "8f", 0, 0.1276, 0.6278], ["Te", "8d", 0.203, 0, 0]], "relaxed_in": "r²SCAN+rVV10", "starting_structure": "a calculated one from the Alexandria database"}, "values": {"magnetic_order": "antiferromagnetic", "kind_of_order_is_decided_in_this_method": true, "net_moment_μB_per_formula_unit": 0.0, "site_moments_μB": {"La1": [0.26, -0.26], "La2": [0.08, -0.08]}, "with_spin_orbit": {"sizes_of_spin_moments_μB": {"La": {"from": 0.09, "to": 0.28}}}, "without_it_on_the_same_k_points": {"sizes_of_spin_moments_μB": {"La": {"from": 0.09, "to": 0.28}}}, "list_of_orders": [{"order": "spins opposed in half of the La1–La1 pairs at 6.03 Å and half at 9.12 Å", "energy_meV_per_magnetic_atom": -4.8}, {"order": "the ground state's order (spins opposed in none of the La1–La1 pairs at 6.03 Å and all at 9.12 Å)", "energy_meV_per_magnetic_atom": -2.0}, {"order": "no moments", "energy_meV_per_magnetic_atom": 0}]}, "ground_state": {"method": "r²SCAN+rVV10", "program": "dft", "energy_above_hull_meV_per_atom": 31}, "notes_on_the_results": {"notes": ["By their coarse meshes of k-points, the list's energies can be several meV off.", "Spins are parallel out to 8.53 Å, and opposed in all of the La1–La1 pairs at 9.16 Å and in none at 12.05 Å. The spins form alternating (100) layers, 8.1 Å apart. Only some starts reach its moments, and DFT often gives such a metal moments that the real one lacks, so this one's may not be real.", "This is the lowest state found from nine collinear starts. The list's distances and energies, per magnetic atom, are from rougher runs with fewer k-points, on the structure relaxed from parallel spins. With the two compared states relaxed and with the full k-points, this state lies 11.2 meV per magnetic atom below the state without moments. The order that is lowest in the list ends 5.5 meV per magnetic atom above this one. The atoms that count as magnetic here are 1/5 of the La."]}}